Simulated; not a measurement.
{"title": "Si₂H₆(g) → SiH₃* + SiH₃*, at whichever two nearby dimer atoms give the lowest path (bare Si and bare Si) on Si(001)-2×1, calculated in a cell of four dimers", "sort": "dissociative adsorption", "process": "epitaxy on Si from the vapour, or its doping, pretreatment or contamination", "equation": "Si₂H₆(g) → SiH₃* + SiH₃*", "surface": "Si(001)-2×1, calculated in a cell of four dimers: rows of dimers, four to a cell. It is clean. The site is whichever two nearby dimer atoms give the lowest path (Si and Si), which are bare. In the equation, * marks a group on the surface.", "molecules": ["disilane"], "series": [{"series": "dissociative adsorption, as the face changes (reaction: Si₂H₆(g) → SiH₃* + SiH₃*; crystal: Si; cover of the other sites: none; at whichever two nearby dimer atoms give the lowest path (bare Si and bare Si))", "what_changes": "the face", "here": "(001)-2×1 in a cell of four dimers"}, {"series": "dissociative adsorption, as the reaction changes (crystal: Si; face: (001)-2×1 in a cell of four dimers; cover of the other sites: none; at whichever two nearby dimer atoms give the lowest path (bare Si and bare Si))", "what_changes": "the reaction", "here": "Si₂H₆(g) → SiH₃* + SiH₃*"}], "method": {"slab": "The slab has 7 atomic layers, and was built at the bulk's r²SCAN+rVV10 lattice constants. Its lowest two layers are held, as is the underside's ending of H. The top's reconstruction and cover were chosen, and weren't tested against others. For this record DFT relaxed all but the 32 held atoms of the slab's 72 (Si₅₆H₁₆), in a periodic cell of 10.87 by 10.87 Å at 90° (1.18 nm²) that is 27.5 Å high.", "dft": "Plane-wave PAW DFT in our DFT code, with a cutoff of 510 eV (around which the plane waves fade out), a 2×2 mesh of k-points shifted from Γ by 0.5 and 0.5 of a step, Gaussian smearing of 0.02 eV and a dipole correction. Each gas is one molecule in a box, at the same cutoff. Structures were converged on r²SCAN+rVV10's own forces, to 0.03 eV/Å unless a doubt says otherwise, by our optimiser, in which a learned potential only chooses the next point. Each energy is then a single point with a search for lower electronic states, magnetic ones included. The values in HSE06-D3(BJ), rev-vdW-DF2 and RPBE are such single points on r²SCAN+rVV10's structures, and not those methods' own minima or saddles. RPBE has no dispersion term, so can put a state that dispersion binds, as it does a large adsorbed molecule, far too high.", "search": "Paths were searched with the potential PET-MAD (PET-MAD-S 1.6, learned from r²SCAN without spin), with D3(BJ) added. From 10 choices of reacting atoms it relaxed 112 poses with the bonds half made, tried to climb from 22 of them to saddles, and drove the bonds from 10 other starts, and found 7 paths, repeats included. The choices were of these sorts: the two halves go to the two atoms of one dimer; the two halves go to neighbouring atoms of two dimers in one row; the two halves go to facing atoms of two dimer rows; the two halves go to opposite ends of two neighbouring dimers. 4 of the lowest paths were then tried in DFT. The record gives one that runs downhill from the gas if there is one, and otherwise the lowest, preferring those without side reactions. Each saddle has a negative curvature in DFT, and was followed down on both sides. A lower path, or another reaction altogether, may exist. Any barrier between the gas and the path's start wasn't searched for in DFT.", "zero_point_terms": "They are harmonic, from the vibrations of 16 atoms at and around the reacting bonds, with all the others held. Each is for r²SCAN+rVV10's own states, and needn't suit a method whose value is between others.", "warnings": "The optimiser's points go through the program's interface for dynamics, which can warn of a trajectory's energy whenever the search jumps to an unrelated structure. A real change of electronic state at a given structure shows against its single point, and is then listed as a doubt."}, "known_errors": ["This sort of step missed our check against measurements. Against 3 measured activation energies of hydrides' and HCl's sticking on Si(001) and Ge(001), with zero-point terms added and the lowest of our mechanisms for each, r²SCAN+rVV10 was off by 0.33 eV on average (98% of their mean size), and too low in each. On the same structures the error was 0.26 eV (77%) in HSE06-D3(BJ), 0.21 eV (62%) in rev-vdW-DF2, 0.19 eV (57%) in RPBE. An apparent activation energy of sticking is only a rough measure of the saddle's energy from the gas.", "In 94 random steps of this kind, a second search with two to four times the tries found a path more than 0.1 eV lower, or one with no barrier, in 6, where barriers averaged 1.0 eV. Six slower ones hadn't ended, and neither search can find a mechanism that wasn't among its routes.", "On our structures, mostly of non-metals, VASP's single points repeated 133 of r²SCAN+rVV10's barriers to 0.008 eV on average (1% of their mean size), and 159 reaction energies to 0.012 eV (1%). A finer k-mesh moved such values by under 0.01 eV on average (under 1%), and by 0.17 eV at most.", "Energies are electronic ones, extrapolated to no smearing, with no zero-point, thermal or entropy terms and no spin–orbit coupling. They hold for this slab and coverage, and the slab's size wasn't varied for this case."], "doubts": ["Some of these results are doubtful; see the notes after them."], "reacting_bonds": {"site_and_mechanism": "the two halves go to facing atoms of two dimer rows", "bonds_to_form": ["Si73–Si6", "Si74–Si3"], "bonds_to_break": ["Si73–Si74"]}, "outcome": "One saddle was found on the path.", "values": [{"quantity": "barrier", "definition": "The energy of the saddle less that of the adsorbed complex. The path itself starts 0.14 eV above the latter, and no barrier between those two was calculated.", "eV": {"r²SCAN+rVV10": 0.49, "HSE06-D3(BJ)": 0.43, "rev-vdW-DF2": 0.46, "RPBE": 0.56}, "agreement": "The slab's 3 methods with dispersion span 0.06 eV, or 12% of r²SCAN+rVV10's value.", "zero_point_term_to_add_eV": {"r²SCAN+rVV10": 0.0}}, {"quantity": "saddle's energy from the gas", "definition": "The energy of the saddle less that of the reactants apart. It's negative where the saddle lies below the gas's level.", "eV": {"r²SCAN+rVV10": -0.14, "HSE06-D3(BJ)": -0.4, "rev-vdW-DF2": -0.14, "RPBE": 0.7}, "agreement": "The slab's 3 methods with dispersion agree on the sign, and span 0.26 eV, or 186% of r²SCAN+rVV10's value. RPBE, without dispersion, has the opposite sign to r²SCAN+rVV10.", "zero_point_term_to_add_eV": {"r²SCAN+rVV10": 0.03}}, {"quantity": "reverse barrier", "definition": "The energy of the saddle less that of the path's end.", "eV": {"r²SCAN+rVV10": 2.14, "HSE06-D3(BJ)": 1.98, "rev-vdW-DF2": 1.72, "RPBE": 1.95}, "agreement": "The slab's 3 methods with dispersion span 0.42 eV, or 20% of r²SCAN+rVV10's value.", "zero_point_term_to_add_eV": {"r²SCAN+rVV10": -0.04}}, {"quantity": "largest rise", "definition": "Each method's own largest rise from one state to a later one, between the reactants and the products, among the states that it calculated. In r²SCAN+rVV10 it's from the adsorbed complex to the saddle.", "eV": {"r²SCAN+rVV10": 0.49, "HSE06-D3(BJ)": 0.43, "rev-vdW-DF2": 0.46, "RPBE": 0.7}, "agreement": "The slab's 3 methods with dispersion span 0.06 eV, or 12% of r²SCAN+rVV10's value.", "zero_point_term_to_add_eV": {"r²SCAN+rVV10": 0.0}}, {"quantity": "adsorption energy", "definition": "The energy of the adsorbed complex less that of the reactants apart. It's negative where the gas binds, before it reacts. Only places near the reacting sites were searched.", "eV": {"r²SCAN+rVV10": -0.63, "HSE06-D3(BJ)": -0.83, "rev-vdW-DF2": -0.6, "RPBE": 0.14}, "agreement": "The slab's 3 methods with dispersion agree on the sign, and span 0.23 eV, or 37% of r²SCAN+rVV10's value. RPBE, without dispersion, has the opposite sign to r²SCAN+rVV10.", "zero_point_term_to_add_eV": {"r²SCAN+rVV10": 0.02}}, {"quantity": "reaction energy", "definition": "The energy of the path's end less that of the reactants apart. It's negative where the step releases energy. The product is the minimum in which this path ends, relaxed again from a start with unpaired spins, and may not be the lowest.", "eV": {"r²SCAN+rVV10": -2.28, "HSE06-D3(BJ)": -2.38, "rev-vdW-DF2": -1.86, "RPBE": -1.25}, "agreement": "The slab's 3 methods with dispersion agree on the sign, and span 0.52 eV, or 23% of r²SCAN+rVV10's value. RPBE, without dispersion, has the same sign as r²SCAN+rVV10.", "zero_point_term_to_add_eV": {"r²SCAN+rVV10": 0.06}}, {"quantity": "reaction energy to the lowest product found", "definition": "The same equation's energy, to the lowest product of a separate search over sites and conformers, which a learned potential proposed and DFT relaxed. No path to that product was calculated. This case's series take this value. Its route or site, before it relaxed: the two halves go to the two atoms of one dimer. In it Si6 is bonded to Si74, Si13, Si12 and Si8; Si8 is bonded to Si73, Si14, Si16 and Si6; Si73 is bonded to H79, H80, H78 and Si8; Si74 is bonded to H77, H75, H76 and Si6. Its total moment in r²SCAN+rVV10 is 0.0 μB, unlike that of the path's end.", "eV": {"r²SCAN+rVV10": -2.58, "HSE06-D3(BJ)": -2.74, "rev-vdW-DF2": -2.37, "RPBE": -1.77}, "agreement": "The slab's 3 methods with dispersion agree on the sign, and span 0.37 eV, or 14% of r²SCAN+rVV10's value. RPBE, without dispersion, has the same sign as r²SCAN+rVV10."}], "rate_constants": {"about": "log₁₀ of rates in s⁻¹ over one saddle at one site, by harmonic transition-state theory. Each takes its method's energies, and r²SCAN+rVV10's quantum vibrations of the atoms that the zero-point terms cover, with those under 50 cm⁻¹ raised to that. The spread is that of the methods with dispersion. It isn't the whole error, since tunnelling, other paths, anharmonic motion and the other atoms' entropy are left out. None is given where a barrier is too low for the theory, or from a molecule that the method binds by under 3kT. They haven't been checked against measurements, and aren't rates of growth or etching.", "tables": [{"of": "From the gas over the saddle. It's for a free site and an ideal gas at 1 Torr, and holds while adsorbed molecules mostly desorb again. None is given where they would mostly fill the site.", "rates": [{"celsius": 400, "log10_per_second": {"r²SCAN+rVV10": 2.3, "HSE06-D3(BJ)": 4.2, "rev-vdW-DF2": 2.3, "RPBE": -4.0}, "spread_in_decades": 1.9}, {"celsius": 600, "log10_per_second": {"r²SCAN+rVV10": 2.3, "HSE06-D3(BJ)": 3.8, "rev-vdW-DF2": 2.3, "RPBE": -2.6}, "spread_in_decades": 1.5}, {"celsius": 800, "log10_per_second": {"r²SCAN+rVV10": 2.3, "HSE06-D3(BJ)": 3.5, "rev-vdW-DF2": 2.3, "RPBE": -1.6}, "spread_in_decades": 1.2}, {"celsius": 1000, "log10_per_second": {"r²SCAN+rVV10": 2.4, "HSE06-D3(BJ)": 3.4, "rev-vdW-DF2": 2.3, "RPBE": -1.0}, "spread_in_decades": 1.1}]}, {"of": "From the adsorbed complex over the saddle. The molecule can desorb instead, so this doesn't rank gases by how readily they react.", "rates": [{"celsius": 400, "log10_per_second": {"r²SCAN+rVV10": 8.8, "HSE06-D3(BJ)": 9.2, "rev-vdW-DF2": 9.0, "RPBE": null}, "spread_in_decades": 0.4}, {"celsius": 600, "log10_per_second": {"r²SCAN+rVV10": 9.6, "HSE06-D3(BJ)": 9.9, "rev-vdW-DF2": 9.8, "RPBE": null}, "spread_in_decades": 0.3}, {"celsius": 800, "log10_per_second": {"r²SCAN+rVV10": 10.2, "HSE06-D3(BJ)": 10.4, "rev-vdW-DF2": 10.3, "RPBE": null}, "spread_in_decades": 0.2}, {"celsius": 1000, "log10_per_second": {"r²SCAN+rVV10": 10.5, "HSE06-D3(BJ)": 10.8, "rev-vdW-DF2": 10.6, "RPBE": null}, "spread_in_decades": 0.3}]}, {"of": "Backwards from the path's end over the saddle.", "rates": [{"celsius": 400, "log10_per_second": {"r²SCAN+rVV10": -3.2, "HSE06-D3(BJ)": -2.1, "rev-vdW-DF2": -0.1, "RPBE": -1.8}, "spread_in_decades": 3.1}, {"celsius": 600, "log10_per_second": {"r²SCAN+rVV10": 0.4, "HSE06-D3(BJ)": 1.3, "rev-vdW-DF2": 2.9, "RPBE": 1.5}, "spread_in_decades": 2.5}, {"celsius": 800, "log10_per_second": {"r²SCAN+rVV10": 2.7, "HSE06-D3(BJ)": 3.5, "rev-vdW-DF2": 4.7, "RPBE": 3.6}, "spread_in_decades": 2.0}, {"celsius": 1000, "log10_per_second": {"r²SCAN+rVV10": 4.3, "HSE06-D3(BJ)": 4.9, "rev-vdW-DF2": 6.0, "RPBE": 5.0}, "spread_in_decades": 1.7}]}]}, "notes": ["HSE06-D3(BJ)'s values are less sure, since the program warned of the surface before the step, the saddle, the path's end and the adsorbed complex (dispersion reference change)."], "states": {"about": "All of these are r²SCAN+rVV10's, unless a key names another method. An atom's number is its place in the cell, and a bonded neighbour is any atom within about 1.3 times the sum of the covalent radii, which at a saddle can be a mere contact. Energies count from the surface before the step, with any arriving gas far away. An imaginary wavenumber is from DFT's curvature along a direction that the optimiser's model gave, so its size is a lower limit. Stiff vibrations are the harmonic ones above 1300 cm⁻¹, of the atoms around the reacting bonds alone. Bader's charges are left out where their basins were doubtful, and on a slab with covalent bonds between like atoms, where their signs can mislead. Löwdin's are on another scale, and are too positive by the electrons that their orbitals miss, as their mean shows. Atoms' moments are Hirshfeld's. A slab's gap and edges are those of the whole thin slab at its k-points, surface states and underside included, so they aren't the material's own. Those points omit Γ, so they can overstate even the slab's gap, and serve only to compare states. Where a molecule has no bound empty level, its LUMO is a state of its box. The dipole is the whole cell's, and is positive where its positive end is on top.", "in_order": [{"state": "the surface before the step", "is": "a minimum", "bonded_neighbours_Å": {"Si3": "Si1 2.34, Si11 2.38, Si9 2.39", "Si6": "Si13 2.33, Si12 2.33, Si8 2.34"}, "loewdin_charges_e": {"Si3": -0.12, "Si6": 0.24, "mean of all atoms": 0.04}, "gap_eV": {"r²SCAN+rVV10": 0.45, "HSE06-D3(BJ)": 0.8}, "band_edges_from_the_vacuum_eV": {"r²SCAN+rVV10": {"highest_filled": -5.34, "lowest_empty": -4.9}, "HSE06-D3(BJ)": {"highest_filled": -5.5, "lowest_empty": -4.7}}, "dipole_e_Å": -0.16}, {"state": "the arriving gas", "is": "a molecule of Si₂H₆", "lengths_Å": {"Si73–Si74": 2.34}, "stiff_vibrations_per_cm": [2209, 2214, 2215, 2216, 2224, 2225], "bonded_neighbours_Å": {"Si73": "H78 1.48, H79 1.48, H80 1.48, Si74 2.34", "Si74": "H77 1.48, H76 1.48, H75 1.48, Si73 2.34"}, "loewdin_charges_e": {"Si73": 0.4, "Si74": 0.4, "mean of all atoms": 0.05}, "homo_lumo_gap_eV": {"r²SCAN+rVV10": 7.19, "HSE06-D3(BJ)": 7.45}}, {"state": "the adsorbed complex", "is": "a minimum off the path, the lowest that was found with the gas whole, which may lie at another site", "energy_eV": -0.63, "lengths_Å": {"Si73–Si74": 2.34, "H80–Si6": 1.79, "Si73–Si6": 3.12}, "stiff_vibrations_per_cm": [1828, 2212, 2218, 2227, 2227, 2250], "bonded_neighbours_Å": {"Si6": "H80 1.79, Si13 2.35, Si12 2.35, Si8 2.40", "Si73": "H78 1.48, H79 1.48, H80 1.56, Si74 2.34", "Si74": "H77 1.48, H75 1.48, H76 1.48, Si73 2.34", "H80": "Si73 1.56, Si6 1.79"}, "loewdin_charges_e": {"Si6": 0.24, "Si73": 0.5, "Si74": 0.4, "H80": -0.08, "mean of all atoms": 0.04}, "gap_eV": {"r²SCAN+rVV10": 0.57, "HSE06-D3(BJ)": 0.93}, "dipole_e_Å": 0.18, "other_bonds_since_the_reactants": "Si6–H80 formed"}, {"state": "the path's start", "is": "a minimum", "energy_eV": -0.5, "lengths_Å": {"Si73–Si6": 4.33, "Si74–Si3": 4.83, "Si73–Si74": 2.34}, "other_bonds_since_the_reactants": "Si6–H76 formed"}, {"state": "the saddle", "is": "a saddle", "energy_eV": -0.14, "lengths_Å": {"Si73–Si6": 2.85, "Si74–Si3": 3.31, "Si73–Si74": 2.44}, "angles_deg": {"Si74–Si73–Si6": 69, "Si73–Si74–Si3": 177}, "imaginary_wavenumber_per_cm": 82, "stiff_vibrations_per_cm": [2120, 2215, 2233, 2242, 2261, 2261], "bonded_neighbours_Å": {"Si3": "Si1 2.33, Si11 2.39, Si9 2.39", "Si6": "Si12 2.36, Si13 2.36, Si8 2.42, Si73 2.85", "Si73": "H79 1.48, H78 1.48, H80 1.50, Si74 2.44, Si6 2.85", "Si74": "H76 1.47, H77 1.48, H75 1.48, Si73 2.44"}, "loewdin_charges_e": {"Si3": -0.15, "Si6": 0.19, "Si73": 0.39, "Si74": 0.43, "mean of all atoms": 0.04}, "gap_eV": {"r²SCAN+rVV10": 0.51, "HSE06-D3(BJ)": 0.88}, "dipole_e_Å": 0.08}, {"state": "the path's end", "is": "a minimum", "energy_eV": -2.28, "lengths_Å": {"Si73–Si6": 2.35, "Si74–Si3": 2.34, "Si73–Si74": 4.12}, "stiff_vibrations_per_cm": [2197, 2199, 2206, 2215, 2216, 2220], "bonded_neighbours_Å": {"Si3": "Si74 2.34, Si11 2.36, Si9 2.36, Si1 2.39", "Si6": "Si73 2.35, Si12 2.36, Si13 2.36, Si8 2.39", "Si73": "H79 1.48, H80 1.49, H78 1.49, Si6 2.35", "Si74": "H77 1.48, H76 1.49, H75 1.49, Si3 2.34"}, "loewdin_charges_e": {"Si3": 0.03, "Si6": 0.01, "Si73": 0.41, "Si74": 0.42, "mean of all atoms": 0.04}, "moments_muB": {"cell": 2.0, "Si1": 0.58, "Si8": 0.57}, "gap_eV": {"r²SCAN+rVV10": 0.51, "HSE06-D3(BJ)": 0.83}, "dipole_e_Å": -0.02}]}, "structures": {"about": "Positions in Å of the reacting groups and the atoms that hold them, with the vacuum along +z. The slab is periodic in its plane, so two bonded atoms may be printed a cell apart. The minima and saddles are r²SCAN+rVV10's.", "the path's start": "Si1 0.70 0.70 14.54; Si3 2.28 2.28 15.26; Si6 6.08 6.08 14.65; Si8 7.71 7.71 15.30; Si9 3.93 1.36 13.80; Si11 1.36 3.93 13.80; Si12 6.95 4.09 13.77; Si13 4.09 6.95 13.77; Si73 6.64 6.63 18.91; Si74 5.22 5.22 17.70; H75 3.78 5.50 17.87; H76 5.44 5.44 16.19; H77 5.50 3.77 17.86; H78 8.05 6.31 18.61; H79 6.32 8.04 18.62; H80 6.35 6.34 20.34", "the saddle": "Si1 0.66 0.66 14.53; Si3 2.24 2.24 15.23; Si6 6.09 6.09 14.73; Si8 7.76 7.76 15.29; Si9 3.93 1.35 13.80; Si11 1.35 3.93 13.80; Si12 6.95 4.11 13.78; Si13 4.11 6.95 13.78; Si73 5.95 5.95 17.57; Si74 4.39 4.39 16.52; H75 3.16 4.91 17.15; H76 4.20 4.20 15.07; H77 4.92 3.15 17.14; H78 7.39 5.62 17.58; H79 5.62 7.39 17.58; H80 5.36 5.36 18.82", "the path's end": "Si1 0.46 0.46 14.89; Si3 2.13 2.16 15.02; Si6 5.90 5.87 15.00; Si8 7.58 7.58 14.93; Si9 3.97 1.33 13.79; Si11 1.30 3.96 13.74; Si12 6.91 4.13 13.78; Si13 4.12 6.89 13.82; Si73 5.73 5.26 17.26; Si74 2.35 2.91 17.22; H75 0.98 2.85 17.81; H76 2.79 4.33 17.23; H77 3.27 2.09 18.03; H78 7.06 5.47 17.89; H79 4.73 6.08 17.98; H80 5.38 3.82 17.37"}, "notes_on_the_results": {"doubts": ["A further relaxation, which began with an unpaired electron on each lone dangling bond, lowered the path's end by 0.16 eV in r²SCAN+rVV10, and the values use that form. The way to it wasn't calculated, and any other state with two such bonds may be too high by about as much.", "The program warned of the lowest product in HSE06-D3(BJ) (dispersion reference change).", "The total spin changes between the saddle and the path's end. The crossing between the spin states wasn't calculated, and may lie higher or slow the step.", "The program warned of the electronic state or energy of the path's end (changed order)."]}, "run_times": ["relaxations with the learned potential PET-MAD and D3(BJ) (72 atoms): 24 s on 8 vCPUs (AMD EPYC).", "r²SCAN+rVV10 relaxation in our DFT code, with the learned potential PET-MAD choosing the steps, 14 runs (72 to 82 atoms): 51 to 741 s each on 16 vCPUs (AMD EPYC, Intel Xeon).", "r²SCAN+rVV10 single point in our DFT code, with a search for lower electronic states, 16 runs (72 to 80 atoms): 65 to 488 s each on 16 vCPUs (AMD EPYC, Intel Xeon, Intel Xeon 6975P-C, Intel Xeon Platinum 8259CL).", "search for the step's paths with the learned potential PET-MAD and D3(BJ) (80 atoms): 5,660 s on 16 vCPUs (AMD EPYC).", "r²SCAN+rVV10 relaxation of a molecule in our DFT code, with the learned potential PET-MAD choosing the steps (8 atoms): 16 s on 8 vCPUs (AMD EPYC).", "r²SCAN+rVV10 single point of a molecule in our DFT code, with a search for lower electronic states (8 atoms): 25 s on 8 vCPUs (AMD EPYC).", "r²SCAN+rVV10 search for saddles and their ends in our DFT code, with the learned potential PET-MAD choosing the steps (80 atoms): 760 s on 16 vCPUs (AMD EPYC).", "rev-vdW-DF2 single point of a molecule in our DFT code, with a search for lower electronic states (8 atoms): 11 s on 8 vCPUs (AMD EPYC).", "RPBE single point of a molecule in our DFT code, with a search for lower electronic states (8 atoms): 6 s on 8 vCPUs (AMD EPYC).", "HSE06-D3(BJ) single point of a molecule in our DFT code, with a search for lower electronic states (8 atoms): 13 s on 8 vCPUs (AMD EPYC).", "rev-vdW-DF2 single point in our DFT code, with a search for lower electronic states, 2 runs (72 to 80 atoms): 64 to 160 s each on 16 vCPUs (AMD EPYC, Intel Xeon).", "RPBE single point in our DFT code, with a search for lower electronic states, 2 runs (72 to 80 atoms): 32 to 47 s each on 16 vCPUs (AMD EPYC).", "HSE06-D3(BJ) single point in our DFT code, with a search for lower electronic states (72 atoms): 20 s on one H200.", "rev-vdW-DF2 single points on 3 structures in our DFT code, with a search for lower electronic states (80 atoms): 412 s on 16 vCPUs (AMD EPYC).", "RPBE single points on 3 structures in our DFT code, with a search for lower electronic states (80 atoms): 446 s on 16 vCPUs (Intel Xeon).", "HSE06-D3(BJ) single points on 3 structures in our DFT code, with a search for lower electronic states (80 atoms): 1,072 s on 16 vCPUs (AMD EPYC).", "r²SCAN+rVV10 force constants by finite differences in our DFT code, 4 runs (72 to 80 atoms): 232 to 1,866 s each on 16 vCPUs (AMD EPYC).", "r²SCAN+rVV10 force constants by finite differences in our DFT code (8 atoms): 80 s on 8 vCPUs (AMD EPYC).", "search for the lowest product with the learned potential PET-MAD and D3(BJ) (80 atoms): 236 s on 16 vCPUs (AMD EPYC).", "HSE06-D3(BJ) single point in our DFT code, with a search for lower electronic states (80 atoms): 214 s on 16 vCPUs (AMD EPYC)."]}